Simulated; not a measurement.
{"formula": "CaRh2Zn3", "space_group": "P6/mmm", "property": "electric field gradients and quadrupole couplings", "method": {"name": "r²SCAN", "program": "dft", "known_error": "In our tests on 74 crystals, 83 quadrupole couplings of various elements lay typically 10% from the measured ones, and within 25% four times in five, though small ones can be far off."}, "notes": ["The gradients are for atoms at rest. Vzz is the tensor's principal value of largest size. A coupling is the size of eQVzz/h, for the isotope's tabulated quadrupole moment Q (Stone, IAEA, INDC(NDS)-0833, 2021). A site's number counts its element's sites in the structure's order."], "caution": "Some of these results are doubtful; see the notes after them.", "values": {"sites": {"Ca1": {"Vzz_1e21_V_per_m2": 6.54, "asymmetry": 0.0, "isotope": "43Ca", "quadrupole_coupling_size_MHz": 6.45, "highest_NQR_line_MHz": 1.38}, "Ca2": {"Vzz_1e21_V_per_m2": -0.82, "asymmetry": 0.0, "isotope": "43Ca", "quadrupole_coupling_size_MHz": 0.807, "highest_NQR_line_MHz": 0.173}, "Rh": {"Vzz_1e21_V_per_m2": -7.59, "asymmetry": 0.01}, "Zn1": {"Vzz_1e21_V_per_m2": 9.84, "asymmetry": 0.7, "Vzz_axis": "along c", "isotope": "67Zn", "quadrupole_coupling_size_MHz": 29.0, "highest_NQR_line_MHz": 8.07}, "Zn2": {"Vzz_1e21_V_per_m2": 9.42, "asymmetry": 0.33, "Vzz_axis": "at right angles to c", "isotope": "67Zn", "quadrupole_coupling_size_MHz": 27.8, "highest_NQR_line_MHz": 8.16}}}, "structure": {"cell": {"a": 9.319, "c": 4.044}, "sites": [["Ca", "1a", 0, 0, 0], ["Ca", "2d", "1/3", "2/3", 0.5], ["Rh", "6l", 0.1862, 0.3724, 0], ["Zn", "3f", 0.5, 0, 0], ["Zn", "6k", 0.2949, 0, 0.5]], "relaxed_in": "r²SCAN", "starting_structure": "a guess, made by putting other elements into another crystal's structure, and relaxing or resizing it with learned potentials"}, "ground_state": {"method": "r²SCAN", "program": "dft", "energy_above_hull_meV_per_atom": 0, "magnetic_order": "none"}, "notes_on_the_results": {"notes": ["At Ca1, Ca2 and Rh, a coarser mesh of k-points may change the gradient by up to a quarter, or by 0.04 × 10²¹ V/m² where it is small.", "The remaining notes are on the crystal's structure and ground state.", "Learned potentials relaxed some other structures of this formula and put them higher, and DFT didn't calculate them, so one may still be lower."]}, "run_times": {"this_property": ["r²SCAN single point with electric field gradients (18 atoms, 784 k-points): 10 s on 16 vCPUs (AMD EPYC).", "r²SCAN single point with electric field gradients (18 atoms, 324 k-points): 49 s on 4 vCPUs (Intel Xeon).", "Together these used 5.9 vCPU-minutes."]}}